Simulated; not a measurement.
{"formula": "NaMoF4", "space_group": "P2_1/c", "property": "relaxed structure and formation energy", "method": {"name": "r²SCAN+U (U = 2.7 eV on Mo)", "program": "dft", "known_error": "On oxides and halides with a U in our tests, it missed measured formation enthalpies by 0.03 eV per atom and volumes by 1% on average. Its competing phases and elements may have used any of our builds. Put on one zero, their energies agreed within 0.13 meV per atom in nine of ten, but about one magnetic run in fifty ended in another state."}, "notes": ["The hull is built from a list of measured and predicted phases of these elements, in the same method. Most of those were relaxed by a learned potential and then loosely by DFT, which in a few left the potential's cell as it was.", "The energies of the metals with a U, and of O₂, F₂ and Cl₂, each have a shift that is fitted to measured formation enthalpies.", "In our tests on fluorides of Cr and Co, the method favoured the metal's higher valence by about 0.2 eV per metal atom, which bears on the energy above the hull.", "A label such as F1 counts that element's sites, in the structure's order.", "The formation energy is relative to bcc Na, Mo's fitted energy and F₂'s fitted energy.", "The gap in r²SCAN+U may be too narrow, but a U on Mo or W can also open a gap in a crystal that is really a metal.", "r²SCAN+U can choose the wrong magnetic order, or give one to a crystal that really has none."], "caution": "Some of these results are doubtful; see the notes after them.", "values": {"formation_energy_eV_per_atom": -2.89, "energy_above_hull_meV_per_atom": 0, "band_gap_eV": 4.13, "gap_is_direct": true, "least_direct_gap_eV": 4.13, "density_g_per_cm3": 3.85, "volume_Å3_per_atom": 14.01, "magnetic_order": "antiferromagnetic", "kind_of_order_is_decided_in_this_method": true, "net_moment_μB_per_formula_unit": 0.0, "dimensions_of_bonding": 3, "is_polar": false, "nearest_neighbours_Å": {"Mo–F": 2.01, "Na–F": 2.22}, "neighbours": {"Na": "6 F at 2.22 to 2.54 Å [NaF₆ octahedron, uneven bonds, angles 70 to 114°]", "Mo": "6 F at 2.01 to 2.12 Å [MoF₆ octahedron, angles 84 to 96°]", "F1": "1 Mo at 2.01 Å and 2 Na at 2.22 and 2.25 Å", "F2": "1 Mo at 2.01 Å and 2 Na at 2.22 and 2.32 Å", "F3": "2 Mo at 2.09 Å (134° apart) and 1 Na at 2.39 Å", "F4": "2 Mo at 2.11 and 2.12 Å (134° apart) and 1 Na at 2.54 Å"}, "shortest_distances_of_other_pairs_Å": {"Na–Mo": 3.42, "Mo–Mo": 3.86, "Na–Na": 3.86}, "lowest_mixture_of_other_formulas": [{"formula": "Na3MoF6", "space_group": "P2_1/c", "share_of_atoms": 0.556, "formation_energy_eV_per_atom": -2.955, "structure_is_by_analogy": true}, {"formula": "MoF3", "space_group": "R-3c", "share_of_atoms": 0.444, "formation_energy_eV_per_atom": -2.795, "structure_is_from": "the Materials Project"}], "energy_above_that_mixture_meV_per_atom": -6}, "structure": {"cell": {"a": 7.949, "b": 5.56, "c": 7.712, "beta": 99.43}, "sites": [["Na", "4e", 0.1533, 0.2412, 0.3565], ["Mo", "4e", 0.3293, 0.7453, 0.1938], ["F", "4e", 0.1051, 0.5762, 0.192], ["F", "4e", 0.2106, 0.0504, 0.1043], ["F", "4e", 0.3264, 0.6041, 0.9419], ["F", "4e", 0.4354, 0.0796, 0.805]], "relaxed_in": "r²SCAN+U (U = 2.7 eV on Mo)", "before_relaxation": {"source": "a guess, made by putting other elements into another crystal's structure, and relaxing or resizing it with learned potentials", "space_group": "P2_1/c", "cell": {"a": 8.142, "b": 5.475, "c": 7.819, "beta": 100.89}, "sites": [["Na", "4e", 0.1201, 0.2349, 0.3936], ["Mo", "4e", 0.322, 0.7466, 0.2034], ["F", "4e", 0.1218, 0.5277, 0.1881], ["F", "4e", 0.1636, 0.0239, 0.1284], ["F", "4e", 0.3168, 0.636, 0.9519], ["F", "4e", 0.4825, 0.0267, 0.781]]}}, "notes_on_the_results": {"notes": ["DFT reaches this structure both by itself and after a learned potential has taken the relaxation's first steps. No distortion of lower symmetry was looked for, except any that an order of spins or orbitals brings, so the crystal may be unstable against one.", "The crystal's relaxation moved far from the starting structure.", "Through its 6 F, Na shares edges with 2 Mo, and corners with 4 Na (Na–F–Na 116 to 120°) and 4 Mo. Through its 6 F, Mo shares edges with 2 Na, and corners with 4 Na and 4 Mo (Mo–F–Mo 134°).", "Another structure of this formula, one from Alexandria in space group P2_1/c too but with its atoms arranged differently, lies 6 meV per atom above the crystal.", "Occupations of the d shells' natural orbitals, out of 1 for each spin, with U = 2.7 eV on Mo: Mo, majority 0.99, 0.98 × 2, 0.24, 0.22 and minority 0.21, 0.19, 0.10, 0.09, 0.08.", "The band gap is direct, at the zone-boundary point k = (0, 0.5, 0). The valence bands are as high at the zone-boundary point k = (0.5, 0.5, 0), to within 0.01 eV. Here k is in the reciprocal axes of the conventional cell."]}, "run_times": {"relaxation_and_ground_state": ["The learned potential PET-MAD, first guess at the structure, which DFT may not use (24 atoms): 13 s on 4 vCPUs (Intel Xeon).", "r²SCAN+U single point, 20 runs (spin-polarised): from 8 s (24 atoms, 32 k-points) to 75 s (24 atoms, 120 k-points) on 16 vCPUs (Intel Xeon), summing to 7.5 min.", "r²SCAN+U single point (24 atoms, 32 k-points, light settings): 23 s on 4 vCPUs (Intel Xeon).", "r²SCAN+U relaxation, 3 runs (24 atoms, spin-polarised): from 12 s (32 k-points, 2 steps) to 36 s (18 k-points, 8 steps) on 16 vCPUs (Intel Xeon), summing to 67 s.", "r²SCAN+U single point with band energies, 2 runs (24 atoms, 120 k-points, spin-polarised): 61 s (bands at 31 k-points) and 83 s (bands at 90 k-points) on 16 vCPUs (Intel Xeon).", "Together these used 3.0 vCPU-hours."]}}